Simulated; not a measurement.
{"compound": "Ga(dmap)2(Me)", "formula": "C11H27GaN2O2", "g_per_mol": 289.1, "ligands_with_charges_guessed_from_their_bond_lengths": {"dmap": "CN(C)CC(C)[O-], bound by 1 N and 1 O", "Me": "[CH3-], bound by 1 C"}, "crystal": "The start is a measured structure (at 120 K, Caroline E. Knapp et al., 2011, doi:10.1021/ic201167r; COD 4326360). As it's used here, it's in P-1 and is made of molecules, with 2 C11H27GaN2O2 in a primitive cell.", "method": "Plane-wave PAW DFT in VASP 6.6.1, at 520 eV, without spin–orbit coupling. rev-vdW-DF2 relaxed the crystal, with its cell and in its starting symmetry unless a mode at Γ proved clearly unstable, and the free molecule. r²SCAN-D4, r²SCAN+rVV10 and, in all but the dearest crystals, PBE0-D4 are single points on those structures. The compound is taken to stay this crystal and to evaporate whole: melting, other crystal forms, the loss of a ligand and decomposition weren't calculated, so a value doesn't show that it can be sublimed. Each molecule is in a cube that keeps it over 9 Å from its images, with a dipole correction. The crystal's k-mesh is 2×2×2 for its energies, in a primitive cell of 7.9×8.0×11.9 Å. PBE0's exact exchange is cut off at 7 Å in both phases. No larger or smaller molecule was tried in the vapour. Every method shares rev-vdW-DF2's harmonic vibrations. The crystal has no thermal expansion or disorder, which overstates the entropy of sublimation and the pressure. The gas is ideal, with one conformer and any mirror image. Above its melting point the real pressure is the liquid's, which is lower. The vibrations come from finite differences, of 0.015 Å in the gas and 0.015 Å in the crystal, in a cell of 258 atoms at one k-point, with Phonopy and no dipole–dipole correction. Imaginary modes count as real, and none as under 8 cm⁻¹. By our own approximation, each group that can turn has a weak further spring, so that its entropy tends to a free rotor's and doesn't grow without limit.", "known_errors": ["In a check against measurements, rev-vdW-DF2 met our marks for enthalpies and temperatures, but missed our mark for changes between like compounds. They're mostly halides, carbonyls, cyclopentadienyls and β-diketonates, with no amide or alkoxide. Some vibrations, single points and gases' shapes were redone after its first scores.", "On 69 measured crystals the enthalpy's mean error was 13% in rev-vdW-DF2, 13% in r²SCAN-D4, 19% in r²SCAN+rVV10 and 11% in PBE0-D4, with biases of +8%, +3%, +17% and +3%. Part of that is the measurements', as two of one compound differ by 13% on average, in the 39 that have several. In rev-vdW-DF2 the change between 92 like pairs was off by 14 kJ/mol (81% of its mean size), with the right sign in 40 of the 53 changes of 10 kJ/mol or more.", "On 29, the kelvins at which a measured pressure is reached were off by 8%, 12%, 8% and 12%, in that order of methods, and the pressures by a mean 1.0, 1.6, 1.0 and 1.7 powers of ten. For the 16 metal-organics, hypothetical packings included, log10 of the calculated pressure over the measured one averaged +1.2, +1.9, +0.1 and +2.4, and 9 M(acac)3's entropies of sublimation were 12 to 20% too high, which r²SCAN+rVV10's high enthalpies offset.", "Hypothetical packings were off by 24% in 25 enthalpies and 15% in 6 temperatures, in rev-vdW-DF2. The worst temperature, ZrBr4's, was off by -44%.", "A second DFT program, our DFT code, repeated 44 early crystals' static energies on the same structures. It differed by a mean 1.5% in r²SCAN+rVV10, but was always lower in rev-vdW-DF2: by 4 to 7% for compounds with carbon, and by up to 18% for halides.", "In small crystals, 680 eV (six tested) or finer grids (five) moved the static energies by 0.6% at most. Another 3 Å on the least vacuum and the mesh's least repeat (eleven) moved them by up to 0.3%, or 2% in SbI3. A larger cell for the vibrations moved six crystals' entropies by up to 1.6%, and their lowest optical modes by up to 7%, but in 39 whose first cell had forces of over 0.04 eV/Å it moved the entropy by up to 6%, and in 17 of those a low mode by 10 to 58%. ", "For a random 30 early molecules of over 35 atoms, a longer search of the gas's shapes, from another seed, gained at most 0.6 kJ/mol (0.3% of the static energy). "], "spin": {"net_unpaired_electrons": "0", "about": "No other spin of the crystal's own molecule was calculated."}, "sublimation": [{"change": "Ga(dmap)2(Me), crystal → Ga(dmap)2(Me), gas", "static_energy_kJ_per_mol": {"rev-vdW-DF2": 108.3, "r²SCAN-D4": 101.1, "r²SCAN+rVV10": 113.8, "PBE0-D4": 95.7, "range": "18.1 kJ/mol, 17% of their mean size"}, "enthalpy_at_298_K_kJ_per_mol": {"rev-vdW-DF2": 103.4, "r²SCAN-D4": 96.1, "r²SCAN+rVV10": 108.9, "PBE0-D4": 90.8, "range": "18.1 kJ/mol, 18% of their mean size"}, "entropy_at_298_K_and_1_bar_J_per_mol_K": 225, "zero_point_change_kJ_per_mol": -3.5}], "vapour_pressure_over_the_crystal": {"°C": [25, 50, 100, 150], "log10_Pa": {"rev-vdW-DF2": [0.0], "r²SCAN-D4": [-0.1, 1.2, 3.3, 4.8], "r²SCAN+rVV10": [-0.9, 1.5, 3.3], "PBE0-D4": [0.8, 2.1, 4.0, 5.5]}, "K_at_which_it_is_133_Pa_(1_Torr)": {"rev-vdW-DF2": 370, "r²SCAN-D4": 344, "r²SCAN+rVV10": 390, "PBE0-D4": 324, "range": "66 K, 18% of their mean size"}}, "parts_of_the_first_static_energy_kJ_per_mol": {"parting_the_rigid_molecules_in_rev-vdW-DF2": 110.0, "their_relaxing_in_the_gas_in_rev-vdW-DF2": -1.7, "the_D4_term_of_r²SCAN-D4": 63.0, "the_D4_term_of_PBE0-D4": 100.3}, "in_rev-vdW-DF2": {"mean_bonds_Å": {"measured": {"Ga–O": 1.859, "Ga–C": 1.98, "Ga–N": 2.235}, "relaxed_crystal": {"Ga–O": 1.89, "Ga–C": 1.976, "Ga–N": 2.263}, "gas": {"Ga–O": 1.882, "Ga–C": 1.977, "Ga–N": 2.286}}, "crystal": {"density_g_per_cm3": 1.34, "short_contacts_between_molecules_Å": {"O···H": 2.3, "H···H": 2.27, "C···H": 2.84, "Ga···C": 4.27}, "lowest_optical_modes_at_Γ_cm-1": "31 37 48 49 55 62 64 69 71 77 84 84", "space_group": "P-1", "hall_symbol": "-P 1", "cell_Å_and_degrees": [7.862, 7.984, 11.898, 98.89, 92.81, 102.912], "fractional_sites": "Ga 0.9968 0.0104 0.2511; O 0.9822 0.1516 0.3915; O 0.8773 0.0760 0.1293; N 0.7304 0.8624 0.2905; N 0.2140 0.2289 0.2172; C 0.7772 0.3003 0.4825; C 0.8146 0.3415 0.0844; C 0.8192 0.1251 0.4394; C 0.9533 0.2369 0.0961; C 0.7463 0.7371 0.3669; C 0.6114 0.7759 0.1885; C 0.3133 0.1709 0.1228; C 0.3333 0.3147 0.3189; C 0.6731 0.0131 0.3509; C 0.1046 0.3433 0.1830; C 0.1293 0.8261 0.2379; H 0.8834 0.3818 0.5444; H 0.6540 0.2839 0.5248; H 0.7647 0.3704 0.4106; H 0.7072 0.2673 0.0207; H 0.8700 0.4679 0.0581; H 0.7587 0.3663 0.1671; H 0.8264 0.0558 0.5133; H 0.0065 0.2115 0.0116; H 0.6185 0.6879 0.4001; H 0.8438 0.7969 0.4398; H 0.7866 0.6255 0.3186; H 0.6638 0.6705 0.1422; H 0.6048 0.8717 0.1323; H 0.4786 0.7193 0.2118; H 0.4018 0.2848 0.0969; H 0.2249 0.0970 0.0483; H 0.3939 0.0866 0.1515; H 0.4315 0.4278 0.3001; H 0.4029 0.2211 0.3470; H 0.2565 0.3575 0.3877; H 0.6474 0.0912 0.2859; H 0.5504 0.9697 0.3919; H 0.1839 0.4538 0.1481; H 0.0503 0.3958 0.2610; H 0.2530 0.8738 0.2928; H 0.1614 0.7927 0.1496; H 0.0573 0.7066 0.2650"}, "gas": {"Ga(dmap)2(Me)": {"search": "The learned potential OrbMol-v2 relaxed 16 shaken starts, with any groups turned, and no other isomer tried. DFT relaxed the shape that it has in the crystal's start, and the potential's lowest. They ended within 0.3 kJ/mol.", "ligand_atoms_at_bonding_distance": "Ga has 1 C and 2 N and 2 O", "dipole_D": 0.46, "symmetry_within_0.3_Å": {"symmetry_number": 1, "is_chiral": true}, "lowest_modes_cm-1": "33 45 66 72 103 119 138 146 151 160 163 170", "structure_Å": "Ga -0.360 -0.591 0.063; O 0.777 0.075 1.406; O -0.419 0.531 -1.447; N -1.827 0.871 1.030; N 1.520 -1.365 -0.979; C 1.510 2.197 2.285; C 1.027 1.981 -2.720; C 0.359 1.206 2.134; C 0.696 0.549 -2.309; C -2.503 0.279 2.193; C -2.812 1.439 0.097; C 1.193 -2.406 -1.963; C 2.563 -1.837 -0.057; C -0.835 1.883 1.443; C 1.913 -0.103 -1.635; C -1.340 -2.303 0.203; H 2.360 1.707 2.783; H 1.213 3.073 2.886; H 1.843 2.543 1.293; H 0.154 2.441 -3.206; H 1.875 2.014 -3.424; H 1.282 2.579 -1.829; H 0.045 0.897 3.159; H 0.461 -0.021 -3.239; H -3.004 1.058 2.801; H -1.778 -0.255 2.822; H -3.260 -0.438 1.848; H -3.500 0.645 -0.231; H -2.283 1.828 -0.781; H -3.402 2.243 0.580; H 2.065 -2.629 -2.611; H 0.355 -2.082 -2.594; H 0.899 -3.324 -1.437; H 2.214 -2.751 0.447; H 2.740 -1.065 0.702; H 3.501 -2.068 -0.600; H -0.482 2.375 0.522; H -1.300 2.645 2.103; H 2.732 -0.274 -2.364; H 2.279 0.567 -0.839; H -0.682 -3.081 0.619; H -1.679 -2.633 -0.790; H -2.220 -2.228 0.855"}}}, "run_times": ["r²SCAN single point on a molecule, to choose its spin, in VASP (43 atoms): 77 s on 16 vCPUs (AMD EPYC).", "rev-vdW-DF2 relaxation of a crystal and its cell in VASP (86 atoms): 1,030 s on 16 vCPUs (AMD EPYC).", "rev-vdW-DF2 force constants of a crystal by finite differences in VASP, 8 runs (258 atoms): 2,289 to 4,029 s each on 32 vCPUs (AMD EPYC, Intel Xeon).", "phonons and free energies from the force constants, in Phonopy (86 atoms): 5 s on 4 vCPUs (AMD EPYC).", "single points on a crystal, up to r²SCAN+rVV10, in VASP (86 atoms): 308 s on 16 vCPUs (AMD EPYC).", "single points on a crystal, up to PBE0, in VASP (86 atoms): 1,818 s on 16 vCPUs (AMD EPYC).", "rev-vdW-DF2 single point on a molecule in its crystal's shape, in VASP (43 atoms): 89 s on 16 vCPUs (AMD EPYC).", "a search of a molecule's shapes, with the learned potential OrbMol-v2 (43 atoms): 73 s on 8 vCPUs (AMD EPYC).", "rev-vdW-DF2 relaxation of a molecule in VASP, 2 runs (43 atoms): 454 to 568 s each on 16 vCPUs (AMD EPYC).", "rev-vdW-DF2 force constants of a molecule by finite differences in VASP, 6 runs (43 atoms): 2,016 to 2,744 s each on 16 vCPUs (AMD EPYC, Intel Xeon).", "single points on a molecule, up to r²SCAN+rVV10, in VASP (43 atoms): 301 s on 16 vCPUs (AMD EPYC).", "single points on a molecule, up to PBE0, in VASP (43 atoms): 203 s on 16 vCPUs (Intel Xeon)."]}